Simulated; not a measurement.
{"formula": "CrB4", "space_group": "Pnnm", "property": "surface energy and work function", "of": {"face": "(1 0 0)", "termination": "half a plane of Cr, with B at 0.77 Å beneath it as cut"}, "method": {"name": "r²SCAN on a slab", "program": "dft", "known_error": "In our r²SCAN tests, work functions were 0.2 eV too low on average and up to 0.7 (37 faces of 16 crystals), and five elements' mean surface energies within 21% of measurement; compounds' are untested."}, "notes": ["The slab has no spin, so any moment that Cr would take up at the face is left out.", "The surface stress is rough: in our test on one face of a metal, it went from 0.8 to 1.9 N/m with the mesh and the thickness.", "The cut leaves half of one plane on each side, and a face that ends in a whole plane can have very different values.", "The cut breaks 38.7 Cr–B (2.04 to 2.25 Å) and 19.4 B–B (1.85 to 2.10 Å) bonds per nm², for the two new faces together.", "The slab is bare and stoichiometric. A learned potential (PET-OMat) chose its cut and starting positions, from which r²SCAN relaxed it. A reconstruction may have been missed, and no other thickness was tried."], "values": {"surface_energy_J_per_m2": 4.0, "work_function_eV": 4.17, "tensile_surface_stress_averaged_over_directions_N_per_m": 1.2, "outer_atoms_move_out_from_slab_middle_A": {"Cr": -0.08}}, "structure": {"cell": {"a": 4.705, "b": 5.445, "c": 2.846}, "sites": [["Cr", "2a", 0, 0, 0], ["B", "4g", 0.1633, 0.3683, 0], ["B", "4g", 0.2256, 0.6804, 0]], "relaxed_in": "r²SCAN", "starting_structure": "a calculated one from the Materials Project", "slab": {"atoms": 60, "thickness_A": 14.1, "surface_cell": {"a": 2.85, "b": 10.89, "gamma": 90.0}}}, "ground_state": {"method": "r²SCAN", "program": "dft", "energy_above_hull_meV_per_atom": 0, "magnetic_order": "none"}, "notes_on_the_results": {"notes": ["Another cut of this face gives 3.94 J/m², as the mean of its two sides."]}, "run_times": {"this_property": ["The learned potential PET-OMat, screening and relaxations of candidate slabs, 3 runs (at most 112 atoms): from 58 s (1 face) to 6.0 min (14 faces) on 16 vCPUs (AMD EPYC), summing to 8.3 min.", "r²SCAN relaxation in a fixed cell, 4 runs (cell with vacuum): from 2.4 min (30 atoms, 91 k-points, 13 steps) to 7.3 min (60 atoms, 49 k-points, 5 steps) on 16 vCPUs, summing to 18 min.", "r²SCAN single point, 8 runs: from 7 s (20 atoms, 1,200 k-points) to 84 s (60 atoms, 100 k-points, cell with vacuum) on 16 vCPUs, summing to 4.3 min.", "Together these used 8.1 vCPU-hours.", "These runs were for 4 cuts of its faces together."]}}